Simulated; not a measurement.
{"material": "AlN with Zn on 16.7% of the cation sites and Ti on 16.7% of the cation sites, as a (0001) film at -2% biaxial strain", "series": ["AlN with 8 X on cation sites and 8 Ti on cation sites, in a cell of 48 formula units, as a film at -2% strain: the element X changes", "AlN with n Zn on cation sites and n Ti on cation sites, in a cell of 48 formula units, as a film at -2% strain: the number n changes", "AlN with 8 Zn on cation sites and 8 Ti on cation sites, in a cell of 48 formula units, as a film: the strain changes", "AlN with 8 Zn on cation sites and 8 X on cation sites, in a cell of 48 formula units, as a film at -2% strain: the element X changes"], "method": "Plane-wave PAW DFT in our DFT code, with static nuclei, in a neutral periodic cell of 48 formula units, Al32Zn8Ti8N48. Structures were searched with the learned potential PET-MAD, which also proposed the steps, and relaxed on r²SCAN+rVV10's forces at the k-point (¼, ¼, ¼). Values in r²SCAN, PBEsol and LDA are each relaxed again in that functional, on its own lattice, and HSE06's are single points on the r²SCAN+rVV10 structures. Energies, gaps and charges are taken on four k-points that include Γ, after a search for lower electronic states, which also tries spin in the main method, and in the others if the gap is narrow. A gap is between the last filled and the first empty level there, a defect's included. The smooth cutoff is centred at 570 eV, or 510 eV in HSE06. The film is a bulk cell with no surfaces, whose plane is held at this strain from the same composition's stress-free wurtzite phase (positive is tensile). Its height is free. The cations are in one fixed quasi-random arrangement. Coordinations are Hoppe's effective ones, with their weighted bond lengths. The dopants' and vacancies' sites aren't searched again in the reversed state, so it can differ in energy. Uniform reversal is a climbing elastic band on which the columns of atoms along c are held in step. The atoms are otherwise free. A barrier is its top over the starting state. That top wasn't tested for a second unstable direction, so a lower way may lie beside it. The polarisation is half the charge that a reversal moves along c, by Berry phases. Those phases, and the images' and the reversed state's energies, are at (¼, ¼, ¼). The steepest slope is the field along c at which the band's own path would run downhill throughout. Nothing is relaxed in a field, so it only estimates the intrinsic coercive field. Real films switch by nuclei and moving walls, at lower fields. The free path holds no atoms, and its barrier depends on the cell's size. It was searched with PET-MAD, on which its way between the saddles rests. The other methods have only the saddle that is highest in the main one.", "known_errors": ["The checks against measurements give mean differences, for r²SCAN+rVV10 unless another method is named. Our marks were set beforehand. A value's is in brackets, and changes between compositions or stresses have to be within 50% of their size, with 80% going the right way.", "The polarisation, against the remanent one of AlScN, AlBN, AlYN, AlGdN, GaScN and ZnMgO films: 7% off on 15 values (mark 10%); the changes are 37% off; 6 of 6 go the right way. This met our marks.", "The steepest slope of a uniform reversal's energy against its polarisation, in stress-free cells, against alloy films' coercive fields: 4.0 times as large on 9 values (mark 50%). This missed our marks. In clamped AlScN it's 6 times. Films switch by nuclei and moving walls.", "That slope's relative changes, against those of coercive fields: the changes are 39% off; 12 of 14 go the right way. This met our marks.", "Barriers have no measured values. Other dopants weren't checked, nor the effects of vacancies.", "VASP's r²SCAN+rVV10 differs by 1% on 6 barriers (of 228 meV per formula unit on average).", "In undoped crystals, on 24 barriers (of 409 meV per formula unit on average), the differences from the RPA are 3% for r²SCAN+rVV10, 4% for r²SCAN, 8% for PBEsol, 4% for LDA and 2% for HSE06.", "The free path is searched twice, the second time harder, and the lower sound one is kept. ", "Our DFT code warns that the Berry phases' mesh is coarse, but 2×2×4 k-points changed 7 polarisations by 0.2% at most.", "Another quasi-random arrangement of the dopants changed 12 uniform barriers by 4% on average, and 19 meV per formula unit at most."], "starting_state": {"r²SCAN+rVV10": {"a_A": 3.1, "c_A": 5.108, "c_over_a": 1.647, "mean_u": 0.3763, "least_and_most_buckling_of_a_column_A": [0.52, 0.71], "volume_per_cation_site_A3": 21.26, "by_element": {"Al": {"coordination": 3.9, "bond_A": 1.874, "bader_charge_e": 2.5}, "Zn": {"coordination": 3.9, "bond_A": 2.003, "bader_charge_e": 1.1}, "Ti": {"coordination": 3.9, "bond_A": 1.906, "bader_charge_e": 2.03}, "N": {"coordination": 3.9, "bond_A": 1.895, "bader_charge_e": -2.19}}, "mean_stress_in_the_plane_GPa": -8.3}, "gap_eV": {"r²SCAN+rVV10": 1.44, "HSE06": 2.35}}, "uniform_reversal": {"by the layered hexagonal structure": {"motion": "Each buckled layer flattens, and buckles the other way.", "barrier_meV_per_formula_unit": {"r²SCAN+rVV10": 480.9, "r²SCAN": 483.3, "PBEsol": 443.2, "LDA": 454.1, "HSE06": 481.7}, "polarisation_uC_per_cm2": {"r²SCAN+rVV10": 138.8, "r²SCAN": 138.4, "PBEsol": 138.3, "LDA": 140.6}, "steepest_slope_as_a_field_there_and_back_MV_per_cm": {"r²SCAN+rVV10": [38.6, 37.2], "r²SCAN": [38.7, 37.3], "PBEsol": [35.4, 34.2], "LDA": [36.7, 35.4]}, "reversed_state's_energy_meV_per_formula_unit": {"r²SCAN+rVV10": -2.2, "r²SCAN": -2.0, "PBEsol": -2.0, "LDA": -2.2}, "r²SCAN+rVV10": {"anions'_mean_travel_against_the_cations_A": 1.264, "effective_charge_of_an_anion_over_that_travel_e": -2.91, "images": {"charge_switched_uC_per_cm2": [0.0, 5.6, 17.6, 39.4, 68.8, 101.8, 136.8, 171.6, 204.5, 234.2, 257.3, 270.9, 277.5], "energy_meV_per_formula_unit": [0.0, 15.6, 70.4, 178.3, 319.7, 436.3, 481.0, 437.7, 325.0, 187.2, 77.2, 16.2, -2.2], "largest_force_left_eV_per_A": 0.08}}, "top": {"r²SCAN+rVV10": {"a_A": 3.1, "c_A": 4.641, "c_over_a": 1.497, "mean_u": 0.4991, "least_and_most_buckling_of_a_column_A": [-0.01, 0.01], "volume_per_cation_site_A3": 19.32, "by_element": {"Al": {"coordination": 3.3, "bond_A": 1.787, "bader_charge_e": 2.52}, "Zn": {"coordination": 3.2, "bond_A": 1.874, "bader_charge_e": 1.12}, "Ti": {"coordination": 3.5, "bond_A": 1.857, "bader_charge_e": 2.03}, "N": {"coordination": 3.3, "bond_A": 1.811, "bader_charge_e": -2.21}}, "mean_stress_in_the_plane_GPa": -42.7}, "gap_eV": {"r²SCAN+rVV10": 0.84, "HSE06": 1.79}}}}, "lowest_free_path_found": {"search": "PET-MAD relaxed 10 paths, towards 1 reversed state. The one that was kept, by its r²SCAN+rVV10 top, began as the route by the layered hexagonal structure, taken by single columns. It has 20 high summits in PET-MAD, of which r²SCAN+rVV10 refined 2.", "barrier_meV_per_formula_unit": {"r²SCAN+rVV10": 92.2, "r²SCAN": 87.5, "PBEsol": 90.0, "LDA": 95.0, "HSE06": 87.3}, "r²SCAN+rVV10": {"barrier_eV_per_cell": 4.43, "barrier_over_the_lowest_uniform_one": 0.19, "columns_at_the_top": {"under a fifth of the way": 4, "on their way": 2, "over four fifths of the way": 18}}, "top": {"r²SCAN+rVV10": {"a_A": 3.1, "c_A": 5.215, "c_over_a": 1.682, "mean_u": 0.5695, "least_and_most_buckling_of_a_column_A": [-0.75, 0.73], "volume_per_cation_site_A3": 21.7, "by_element": {"Al": {"coordination": 3.9, "bond_A": 1.864, "bader_charge_e": 2.5}, "Zn": {"coordination": 3.7, "bond_A": 1.988, "bader_charge_e": 1.1}, "Ti": {"coordination": 3.9, "bond_A": 1.908, "bader_charge_e": 2.04}, "N": {"coordination": 3.8, "bond_A": 1.887, "bader_charge_e": -2.19}}, "mean_stress_in_the_plane_GPa": -8.9}, "gap_eV": {"r²SCAN+rVV10": 1.53, "HSE06": 2.46}}}, "changes": {"from": "AlN with Zn on 16.7% of the cation sites and Ti on 16.7% of the cation sites, as a (0001) film at 0% biaxial strain", "the barrier to uniform reversal by the layered hexagonal structure, in meV per formula unit": {"r²SCAN+rVV10": 152.7, "r²SCAN": 148.4, "PBEsol": 149.6, "LDA": 157.4, "HSE06": 149.8, "methods_agree_on_the_sign": "yes"}, "the barrier on the lowest free path found, in meV per formula unit": {"r²SCAN+rVV10": 1.1, "r²SCAN": -0.2, "PBEsol": 3.0, "LDA": 4.5, "HSE06": -0.8, "methods_agree_on_the_sign": "too close to tell"}, "the polarisation that reverses by the layered hexagonal structure, in μC/cm²": {"r²SCAN+rVV10": 10.0, "r²SCAN": 9.8, "PBEsol": 10.3, "LDA": 10.8, "methods_agree_on_the_sign": "yes"}}, "r²SCAN+rVV10_structure_at_the_top_by_the_layered_hexagonal_structure": {"cell_A": [[9.301, 0.0, 0.0], [0.0, 10.74, 0.0], [0.0, 0.0, 9.282]], "fractional_positions": {"Al": "0.9994 0.0075 0.9760; 0.1656 0.2501 0.9774; 0.9989 0.1651 0.2213; 0.9922 0.0022 0.4615; 0.1645 0.2492 0.4610; 0.0017 0.1657 0.7160; 0.1629 0.4150 0.7169; 0.9975 0.6742 0.2308; 0.1693 0.9231 0.2168; 0.9987 0.4994 0.4610; 0.9938 0.6663 0.7089; 0.1633 0.9241 0.7212; 0.3342 0.1650 0.2305; 0.4983 0.4085 0.2169; 0.4989 0.2469 0.4866; 0.3360 0.5012 0.9525; 0.5037 0.7452 0.9450; 0.4997 0.9215 0.2052; 0.5094 0.7520 0.4965; 0.5051 0.9196 0.7342; 0.8336 0.2471 0.9534; 0.6609 0.1632 0.2275; 0.6675 0.9964 0.4659; 0.8314 0.2466 0.4831; 0.6679 0.1602 0.7114; 0.8403 0.4141 0.7143; 0.6653 0.4943 0.9467; 0.8306 0.9211 0.1958; 0.6682 0.4985 0.4929; 0.8272 0.7565 0.4732; 0.6762 0.6671 0.7267; 0.8332 0.9190 0.7432", "Zn": "0.1690 0.4162 0.2197; 0.3359 0.0020 0.9616; 0.3411 0.0018 0.4768; 0.3245 0.1595 0.7066; 0.5009 0.4150 0.7235; 0.3324 0.6737 0.7194; 0.6623 0.0024 0.9732; 0.8280 0.7507 0.9644", "Ti": "0.0024 0.4990 0.9794; 0.1694 0.7539 0.9557; 0.1675 0.7565 0.4813; 0.4948 0.2481 0.9469; 0.3365 0.6680 0.2207; 0.3377 0.4979 0.4874; 0.8302 0.4098 0.2254; 0.6690 0.6655 0.2134", "N": "0.0000 0.0002 0.2143; 0.1627 0.2455 0.2180; 0.9973 0.1676 0.4659; 0.1608 0.4172 0.4830; 0.9975 0.0024 0.7223; 0.1580 0.2534 0.7194; 0.9987 0.1717 0.9706; 0.1725 0.4172 0.9528; 0.9956 0.5089 0.2118; 0.1618 0.7554 0.2200; 0.9948 0.6649 0.4669; 0.1575 0.9196 0.4672; 0.9984 0.5028 0.7274; 0.1551 0.7555 0.7161; 0.0029 0.6667 0.9714; 0.1576 0.9174 0.9695; 0.3335 0.9991 0.2180; 0.5011 0.2466 0.2133; 0.3328 0.1772 0.4485; 0.5075 0.4131 0.4557; 0.3344 0.9870 0.7192; 0.5034 0.2432 0.7217; 0.3294 0.1725 0.9886; 0.4985 0.4217 0.9831; 0.3408 0.5011 0.2295; 0.5057 0.7539 0.2185; 0.3427 0.6713 0.4523; 0.5083 0.9091 0.4645; 0.3276 0.5009 0.7074; 0.5123 0.7498 0.7229; 0.3397 0.6640 0.9870; 0.5011 0.9043 0.9734; 0.6670 0.9999 0.2337; 0.8296 0.2419 0.2200; 0.6660 0.1665 0.4740; 0.8344 0.4145 0.4636; 0.6703 0.9971 0.7042; 0.8334 0.2497 0.7156; 0.6690 0.1727 0.9634; 0.8297 0.4123 0.9758; 0.6635 0.4928 0.2205; 0.8343 0.7564 0.2348; 0.6675 0.6610 0.4629; 0.8348 0.9183 0.4662; 0.6788 0.5016 0.7185; 0.8344 0.7538 0.7030; 0.6619 0.6560 0.9765; 0.8399 0.9209 0.9713"}}, "run_times": ["one route's r²SCAN+rVV10 relaxations and elastic bands in our DFT code, with starts and steps from PET-MAD (96 atoms): 832 s on 8 vCPUs (AMD EPYC 9755).", "a search for paths with PET-MAD, and its r²SCAN+rVV10 saddles in our DFT code, 2 runs (96 atoms): 3,327 to 4,912 s each on 16 vCPUs (AMD EPYC 9755, Intel Xeon 6975P-C).", "r²SCAN+rVV10 single points in our DFT code, with a search for lower electronic states and Bader charges (96 atoms): 599 s on 8 vCPUs (AMD EPYC 9755).", "the phases, bands and saddle relaxed again in r²SCAN, in our DFT code, with steps from PET-MAD (96 atoms): 729 s on 8 vCPUs (AMD EPYC 9755).", "r²SCAN single points in our DFT code, with a search for lower electronic states (96 atoms): 321 s on 8 vCPUs (AMD EPYC 9755).", "the phases, bands and saddle relaxed again in PBEsol, in our DFT code, with steps from PET-MAD (96 atoms): 514 s on 8 vCPUs (AMD EPYC 9755).", "PBEsol single points in our DFT code, with a search for lower electronic states (96 atoms): 249 s on 8 vCPUs (AMD EPYC 9755).", "the phases, bands and saddle relaxed again in LDA, in our DFT code, with steps from PET-MAD (96 atoms): 450 s on 8 vCPUs (AMD EPYC 9755).", "LDA single points in our DFT code, with a search for lower electronic states (96 atoms): 321 s on 8 vCPUs (AMD EPYC 9755).", "HSE06 single points in our DFT code, with a search for lower electronic states (96 atoms): 57 s on one H100.", "r²SCAN+rVV10 single points in our DFT code, with a search for lower electronic states and Berry phases (96 atoms): 553 s on 8 vCPUs (AMD EPYC 9755).", "r²SCAN single points in our DFT code, with a search for lower electronic states and Berry phases (96 atoms): 421 s on 8 vCPUs (AMD EPYC 9755).", "PBEsol single points in our DFT code, with a search for lower electronic states and Berry phases (96 atoms): 126 s on 8 vCPUs (AMD EPYC 9755).", "LDA single points in our DFT code, with a search for lower electronic states and Berry phases (96 atoms): 107 s on 8 vCPUs (AMD EPYC 9755)."]}